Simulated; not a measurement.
{"material": "amorphous Zn₅₁Ga₂₆Mg₂₃ oxide", "family": "amorphous oxide semiconductors", "design": {"base": "Zn", "second": "Ga", "second_percent": 26, "third": "Mg", "third_percent": 23, "fourth": null, "fourth_percent": 0}, "nominal_atomic_percent": {"Ga": 12.21, "Mg": 10.8, "O": 53.05, "Zn": 23.94}, "method": "One cell of this glass, which learned potentials quenched from the melt and DFT then relaxed. One cell's values scatter about the glass's. Springs kept the hot anions from pairing. So fast a quench leaves more disorder than a real glass has, and the composition may really crystallise or unmix. VASP then calculated the cells in r²SCAN+rVV10 at one k-point, without spin. A cell counts as relaxed if no force is over 0.15 eV/Å. A learned potential proposes how the ions follow a strain or a field, and directions in which it slides are pinned. That can leave one cell's modulus a fifth too high. The moduli are Voigt's averages, an upper bound. Neighbours are counted within 1.32 times the cation's usual distance to its three nearest anions, and their means are over the cations. The mean bond length averages each kind of bond's median. The formation energy is from the elements' crystals and molecules, whose runs had their own cutoff and k-meshes, with no correction. The electrons' responses are plain r²SCAN's. The spectrum is of independent electrons on a finer mesh, with the empty bands raised by HSE06's shift. Tauc's line is fitted where α is 30,000 to 200,000 per cm, and no gap is given where it ends well below the cells' lowest transitions. The index is at 633 nm, from ε∞ in a finite field, with that spectrum's dispersion.", "check_against_measurements": {"summary": "Against measurements on dense films and bulk glasses of oxides and oxynitrides, this method's mean error, and its root-mean-square error in a change, were: density 1% low and 5% (45 cases); Young's modulus 18% low and 21% (29 cases); index 1% high and 3% (34 cases); dielectric constant κ 3% low and 37% (76 cases); Tauc gap 13% low and 23% (31 cases, and 1 with no value). Over amorphous materials of all sorts, they were 1% high and 2% for 50 bond lengths, and 1% high and 13% for 53 coordination numbers. No formation energy or thermal conductivity was compared.", "properties": {"density": {"bar": "met", "least_change_taken_as_resolved": "12%"}, "Young's modulus": {"bar": "missed, with an error in a change of 21% (23% among films), against a bar of 11% and 64% for predicting no change", "least_change_taken_as_resolved": "26%"}, "refractive index": {"bar": "missed, with an error in a change of 4.1% among films, against a bar of 3.5% and 19% for predicting no change", "least_change_taken_as_resolved": "7%"}, "dielectric constant κ": {"bar": "missed, with an error in a change of 37% (45% among films), against a bar of 15% and 90% for predicting no change", "least_change_taken_as_resolved": "57%"}, "mean bond length": {"bar": "missed, with an error in a change of 2.7% among films, against a bar of 2% and 22% for predicting no change", "least_change_taken_as_resolved": "4%"}, "mean coordination number": {"bar": "missed, with an error in a change of 13% (15% among films), against a bar of 10% and 69% for predicting no change", "least_change_taken_as_resolved": "17%"}}}, "atoms_in_the_cell": {"Ga": 12, "Mg": 11, "O": 53, "Zn": 24}, "density_g_per_cm3": 4.872, "youngs_modulus_gpa": 104.35, "mean_coordination": 4.255, "mean_bond_length_angstrom": 1.963, "formation_energy_ev_per_atom": -1.977, "static_dielectric_constant": 10.085, "refractive_index": 1.906, "bulk_modulus_gpa": 90.265, "shear_modulus_gpa": 39.91, "electronic_dielectric_constant": 3.494, "hse06_gap_between_levels_at_gamma_ev": 3.148, "failures": [], "structure_from_the_learned_potential": {"cubic_cell_side_angstrom": 10.666, "positions_angstrom": {"Ga": [[1.92, 2.81, 6.344], [6.054, 9.668, 4.08], [8.732, 10.011, 7.143], [0.943, 7.154, 3.672], [9.028, 9.469, 4.035], [2.2, 9.419, 10.559], [7.645, 6.97, 7.744], [6.967, 6.709, 4.581], [4.832, 10.214, 1.124], [5.535, 2.597, 2.045], [6.257, 5.591, 1.845], [2.83, 8.68, 7.507]], "Mg": [[9.652, 2.316, 6.278], [0.762, 0.705, 8.665], [0.087, 8.088, 6.92], [8.658, 6.172, 10.464], [9.718, 5.563, 5.886], [7.778, 0.556, 1.626], [4.202, 6.876, 4.272], [4.593, 7.163, 9.775], [9.099, 4.277, 3.0], [0.907, 4.963, 1.36], [2.882, 9.836, 3.903]], "O": [[7.526, 10.482, 4.834], [2.143, 4.591, 10.505], [8.648, 8.062, 0.457], [5.601, 8.076, 4.841], [1.581, 3.507, 4.705], [2.414, 2.03, 9.397], [9.379, 6.805, 7.37], [10.57, 5.92, 2.686], [4.583, 0.085, 4.112], [7.273, 2.288, 2.423], [4.293, 2.911, 3.306], [8.421, 1.134, 7.3], [10.169, 9.721, 8.343], [3.593, 5.587, 5.575], [9.163, 4.028, 7.006], [2.754, 5.448, 2.371], [10.412, 5.493, 10.082], [1.365, 0.466, 3.7], [7.028, 6.264, 9.352], [5.249, 6.94, 1.023], [0.579, 10.221, 0.244], [2.271, 9.343, 5.918], [6.476, 2.595, 5.487], [0.335, 3.13, 1.752], [9.475, 2.702, 4.351], [8.002, 0.38, 10.365], [4.415, 5.19, 8.838], [3.138, 9.723, 1.494], [2.519, 10.03, 8.794], [10.6, 8.591, 3.094], [0.573, 6.684, 5.395], [6.619, 6.03, 6.466], [5.695, 5.743, 3.555], [7.414, 8.82, 7.644], [9.874, 9.507, 5.724], [5.357, 9.185, 10.262], [8.057, 5.46, 1.571], [2.626, 7.584, 10.533], [5.079, 1.326, 0.747], [1.655, 7.269, 7.876], [0.703, 1.448, 6.744], [5.502, 4.133, 0.878], [9.231, 0.118, 2.747], [7.996, 7.958, 3.634], [6.876, 2.819, 8.987], [5.431, 0.564, 8.166], [2.692, 7.856, 3.482], [3.6, 2.136, 6.579], [4.461, 7.892, 7.877], [10.406, 2.357, 9.339], [1.511, 4.236, 7.536], [6.346, 9.784, 2.135], [8.304, 5.327, 4.551]], "Zn": [[3.156, 4.32, 3.952], [10.337, 4.212, 8.571], [0.587, 2.284, 3.484], [0.369, 10.335, 2.187], [1.93, 5.832, 6.475], [4.753, 6.011, 7.067], [7.831, 1.664, 4.202], [6.136, 4.486, 9.464], [2.964, 3.854, 8.873], [9.182, 7.259, 2.243], [3.592, 1.066, 8.239], [6.201, 1.161, 9.875], [1.078, 2.566, 0.1], [6.768, 8.347, 0.716], [3.315, 7.321, 1.704], [3.663, 4.56, 0.935], [0.864, 10.624, 5.518], [1.382, 6.36, 9.574], [9.437, 9.587, 10.164], [6.548, 1.814, 7.202], [7.405, 4.212, 5.908], [8.616, 1.891, 9.234], [4.635, 1.846, 4.923], [5.71, 9.355, 8.293]]}}, "structure_relaxed_by_dft": {"cubic_cell_side_angstrom": 10.627, "positions_angstrom": {"Ga": [[1.9, 2.826, 6.335], [6.065, 9.647, 4.067], [8.688, 9.985, 7.064], [0.952, 7.125, 3.663], [9.037, 9.428, 4.004], [2.194, 9.38, 10.513], [7.606, 6.925, 7.73], [6.946, 6.687, 4.577], [4.809, 10.179, 1.131], [5.497, 2.57, 2.017], [6.228, 5.569, 1.853], [2.841, 8.643, 7.46]], "Mg": [[9.626, 2.306, 6.263], [0.762, 0.692, 8.657], [0.052, 8.05, 6.95], [8.621, 6.154, 10.422], [9.694, 5.525, 5.879], [7.779, 0.564, 1.602], [4.195, 6.88, 4.302], [4.585, 7.127, 9.75], [9.09, 4.275, 2.993], [0.878, 4.944, 1.342], [2.896, 9.82, 3.85]], "O": [[7.538, 10.437, 4.862], [2.128, 4.534, 10.484], [8.626, 8.032, 0.448], [5.593, 8.068, 4.852], [1.544, 3.538, 4.701], [2.406, 1.995, 9.359], [9.354, 6.729, 7.399], [10.527, 5.875, 2.701], [4.595, 0.12, 4.043], [7.234, 2.266, 2.411], [4.199, 2.911, 3.23], [8.388, 1.145, 7.264], [10.133, 9.677, 8.287], [3.573, 5.565, 5.563], [9.121, 4.001, 6.997], [2.702, 5.446, 2.359], [10.376, 5.468, 10.089], [1.384, 0.48, 3.677], [6.965, 6.244, 9.347], [5.229, 6.932, 1.038], [0.577, 10.223, 0.209], [2.371, 9.364, 5.865], [6.431, 2.593, 5.43], [0.316, 3.114, 1.755], [9.445, 2.716, 4.355], [7.967, 0.377, 10.312], [4.38, 5.16, 8.831], [3.11, 9.675, 1.509], [2.503, 9.987, 8.748], [10.581, 8.565, 3.035], [0.552, 6.693, 5.397], [6.589, 5.984, 6.447], [5.653, 5.719, 3.566], [7.396, 8.774, 7.596], [9.885, 9.449, 5.691], [5.324, 9.154, 10.218], [8.03, 5.436, 1.563], [2.618, 7.543, 10.492], [5.013, 1.326, 0.707], [1.645, 7.253, 7.85], [0.707, 1.439, 6.733], [5.476, 4.119, 0.867], [9.216, 0.161, 2.752], [7.972, 7.935, 3.61], [6.825, 2.792, 8.942], [5.398, 0.54, 8.086], [2.701, 7.836, 3.493], [3.597, 2.177, 6.553], [4.454, 7.827, 7.855], [10.372, 2.345, 9.312], [1.487, 4.243, 7.534], [6.351, 9.761, 2.119], [8.287, 5.314, 4.541]], "Zn": [[3.128, 4.341, 3.949], [10.287, 4.205, 8.566], [0.59, 2.283, 3.481], [0.388, 10.333, 2.151], [1.91, 5.823, 6.456], [4.733, 5.938, 7.064], [7.826, 1.652, 4.18], [6.098, 4.447, 9.46], [2.958, 3.813, 8.854], [9.159, 7.215, 2.228], [3.563, 1.034, 8.171], [6.154, 1.11, 9.806], [1.081, 2.548, 0.109], [6.749, 8.317, 0.71], [3.303, 7.295, 1.707], [3.626, 4.493, 0.984], [0.903, 10.581, 5.502], [1.392, 6.312, 9.538], [9.395, 9.547, 10.097], [6.509, 1.803, 7.143], [7.38, 4.183, 5.889], [8.577, 1.903, 9.187], [4.592, 1.878, 4.874], [5.69, 9.3, 8.234]]}}, "run_times": ["melt and quench on the learned potential PET-MAD-S 1.6 (with VASP's single points, to correct its pressure), 6 runs (96 to 100 atoms): 1,745 to 8,418 s each on 16 vCPUs (AMD EPYC, Intel Xeon).", "r²SCAN+rVV10 relaxation in VASP, 6 runs (96 to 100 atoms): 537 to 1,236 s each on 16 vCPUs (AMD EPYC, Intel Xeon).", "r²SCAN response to a field in VASP, 4 runs (96 to 100 atoms): 859 to 2,006 s each on 16 vCPUs (AMD EPYC, Intel Xeon).", "r²SCAN+rVV10 force constants in VASP, 4 runs (96 to 100 atoms): 753 to 1,654 s each on 16 vCPUs (AMD EPYC, Intel Xeon).", "r²SCAN+rVV10 elastic constants in VASP, 6 runs (96 to 100 atoms): 1,970 to 2,259 s each on 16 vCPUs (AMD EPYC, Intel Xeon).", "HSE06 levels in VASP, 4 runs (96 to 100 atoms): 240 to 309 s each on 16 vCPUs (AMD EPYC, Intel Xeon).", "r²SCAN optical spectrum in VASP, 4 runs (96 to 100 atoms): 1,376 to 1,910 s each on 16 vCPUs (AMD EPYC)."]}